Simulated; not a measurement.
{"formula": "Ca2MgWO6", "space_group": "P2_1/c", "property": "barrier to an ion's migration", "of": {"ion": "Mg", "charge": 2, "mechanism": "vacancy", "path": "the easiest"}, "method": {"name": "r²SCAN in a supercell, on paths from nudged elastic bands in the learned potential PET-MAD", "program": "The DFT code, with UPET 0.3.1 and ASE 3.30 for the paths", "known_error": "For doubly charged ions in crystals without moments we have compared only four barriers with measurements, which plain r²SCAN missed by 0.1 to 0.3 eV, three of them too low; the highest of those barriers is about 2.7 eV."}, "notes": ["The barrier is the least energy, above the lowest form of one isolated vacancy, at which the hops that were found join into an endless path. The energy to make the vacancy, its binding to other defects, and zero-point motion are left out.", "The supercell has 80 atoms and repeats every 10.8 Å, with the crystal's lattice held. The vacancy is made by removing Mg²⁺, against a uniform background charge, so no polaron goes with it.", "The potential's own figures and the size corrections come from structures that the learned potential PET-MAD relaxed and DFT didn't. The potential was trained on r²SCAN, and has no notion of charge.", "Each energy has its own size correction, for the strain between the defect and its periodic copies, which the potential finds in a cell of 320 atoms. By a sum over point charges, the charge's interaction with its copies makes the barrier too high by about 2.3 eV divided by the static permittivity, which wasn't calculated.", "Fixed settings of the search for hops, unless a run says otherwise: BFGS relaxes the defect's forms to 0.015 eV/Å or for 150 steps, whichever comes first. Each hop is first relaxed halfway along, in up to 5 of the roomiest ways past the atoms in between. Only hops that may bear on a barrier, and a few more, get a band, by one of those ways. Another way gets one only if its middle lies below that band's top, so a lower way can be missed. A band starts with 5 to 9 images between its ends, and has springs of 1 eV/Å² and the improved tangent. FIRE moves it to 0.3 eV/Å or for 25 steps, and then, with its top image climbing and looser limits for the others, to 0.04 eV/Å or for 80 steps. A band that passes a resting place is split there. A top image that hasn't settled is then moved on its own, by BFGS. A hop is given up if its ends relax to other places, if over 0.12 eV/Å is left on its top image, or if an atom jumps over 2.2 Å between images. In a larger cell BFGS relaxes each form and saddle to 0.01 eV/Å or for 110 steps, with a saddle kept from moving along its unstable mode, or along its band if none is found. It counts as lost there if its fastest atom's distance to one of its 4 nearest neighbours changes by over 0.3 Å. Any band still running 120 minutes into the search is stopped, and so is any relaxation at 180 minutes.", "Fixed settings of the denser bands in PET-MAD: up to 12 hops that still have no saddle, and may decide the easiest path or the barrier that was asked for, get such bands from two starts, and keep the lower. Those have 7 to 35 images between their ends, whatever number the run has set, and springs of 5 eV/Å². FIRE moves them whole for up to 250 steps, and only then do their top images climb, by BFGS. They are given up 220 minutes into the search, and in this potential the search's other two limits on time are 180 minutes longer than usual.", "Fixed settings of DFT's correction of a hop: it takes up to 10 quasi-Newton steps, which start from the potential's force constants and move no atom over 0.2 Å. They end once the next is predicted to change the energy by under 0.02 eV, or 0.06 after the last that is allowed, and that change is added. A saddle whose first forces reach 0.15 eV/Å (rms) is also tested by a step off it, if any step is left.", "The values leave out spin–orbit coupling.", "The remaining notes are on the crystal's structure and ground state.", "In a wide-gap oxide of Ti, V, Nb, Ta, Mo or W, the gap in r²SCAN is typically 0 to 15% below the measured edge of absorption, by our tests."], "caution": "Some of these results are doubtful; see the notes after them.", "structure": {"cell": {"a": 5.402, "b": 5.556, "c": 9.396, "beta": 124.95}, "sites": [["Ca", "4e", 0.2362, 0.0509, 0.7478], ["Mg", "2a", 0, 0, 0], ["W", "2d", 0.5, 0, 0.5], ["O", "4e", 0.17, 0.1953, 0.4563], ["O", "4e", 0.2589, 0.7162, 0.4509], ["O", "4e", 0.3483, 0.0276, 0.2595]], "relaxed_in": "r²SCAN", "starting_structure": "a measured one from the Crystallography Open Database"}, "values": {"barrier_eV": 5.73, "path_crosses_the_crystal": "in the bc plane", "hops_calculated_in_DFT": [{"between": "two Mg sites", "length_Å": 5.46, "direction": "along ⟨011⟩", "saddle_above_the_lowest_form_eV": 5.73}], "neighbours_of_the_moving_ion": {"at_the_limiting_saddle": "4 O at 1.85 to 2.05 Å and 2 Ca at 2.54 to 2.76 Å", "nearest_other_atom_there": "O at 2.65 Å", "nearest_O_there_had_they_not_moved": "1.36 to 2.59 Å", "nearest_O_when_it_is_on_its_lattice_site": "6 at 2.07 Å"}, "size_correction_in_the_barrier_eV": -0.03, "by_the_learned_potential_alone": {"barrier_eV": 5.77, "energies_along_the_limiting_hop_without_size_correction_eV": [0.0, 0.31, 2.06, 4.45, 5.8, 5.21, 4.38, 3.24, 1.3, 0.21, 0.0], "limiting_hop_bows_by_Å": 0.6}}, "ground_state": {"method": "r²SCAN", "program": "dft", "energy_above_hull_meV_per_atom": 0, "magnetic_order": "none"}, "notes_on_the_results": {"notes": ["On the potential's vacancy and saddle, r²SCAN found forces of 0.15 eV/Å (rms). Relaxing them in r²SCAN moved atoms by up to 0.06 Å. That took 1 step for the vacancy and 1 step for the saddle.", "No barrier is given for all three directions, since the search in the learned potential found no path in all three directions among the hops of up to 8.3 Å that it screened. It dropped 6 of those, for lying over about 5 eV halfway or for sliding to another resting place. Longer hops weren't tried.", "The potential's own barrier is rough, as any over 3 eV is, since a potential learns few cells that are so squeezed.", "In the supercell the potential has 5.80 eV for the saddle that limits its own easiest path, and on the same structures, with no atom moved, a second potential, PET-OMat, has 6.19 eV.", "The search follows a limited number of forms and hops, and can miss a lower path. Of 7 candidate hops, 1 was followed to a saddle."]}, "run_times": {"this_property": ["The learned potential PET-MAD, relaxations and nudged elastic bands for a vacancy's hops, then single points of the smaller cell in PET-OMat (79 atoms, at least 1 path, minima and saddles relaxed again with 319 atoms): 23 min on 16 vCPUs (Intel Xeon).", "The learned potential PET-MAD, finite-difference Hessian to precondition DFT's steps, 2 runs (79 atoms): 1.8 to 1.9 min each on 4 vCPUs (AMD EPYC).", "r²SCAN single point, 5 runs (79 atoms, 1 k-point, charged cell): 23 to 29 s each on 4 vCPUs (AMD EPYC), summing to 2.1 min.", "Together these used 6.6 vCPU-hours."]}}